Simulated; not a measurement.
{"formula": "HfIrSb", "space_group": "F-43m", "property": "infrared spectrum", "method": {"name": "r²SCAN, from the harmonic vibrations at Γ and the Born charges", "program": "dft", "known_error": "In our tests of r²SCAN on 200 measured infrared and Raman lines of 41 crystals, half of the frequencies were within 1.6% and nine in ten within 7%, soft ones worst, but no intensity was compared with a measurement."}, "notes": ["By symmetry, the optical modes are 2T2, seen in both Raman and infrared spectra.", "Only a few kinds of bond are examined in naming a mode's motion, so it may also stretch others.", "The lines are at their harmonic, transverse frequencies. Stability away from Γ wasn't calculated. Intensities are areas, averaged over directions and for a mole of the formula as it's written. A relative one has the largest as 100. Only the main shares of the kinetic energy are given.", "The values leave out spin–orbit coupling.", "The remaining notes are on the crystal's structure and ground state.", "The gap in r²SCAN is typically 20 to 30% too narrow, by our tests.", "With spin–orbit coupling a gap in r²SCAN is usually too narrow, so it needn't be nearer the real one than the gap without."], "values": {"infrared_active_lines": 2, "strongest_line_cm-1": 175, "its_intensity_km_per_mol": 447, "total_intensity_km_per_mol": 631, "highest_polar_longitudinal_frequency_cm-1": 204, "lines": [{"frequency_cm-1": 163, "symmetry": "T2", "relative_intensity": 41, "raman_active": true, "kinetic_energy": "Hf 64%, Ir 19%, Sb 18%"}, {"frequency_cm-1": 175, "symmetry": "T2", "relative_intensity": 100, "raman_active": true, "kinetic_energy": "Sb 57%, Ir 42%", "motion": "stretches Ir–Sb"}]}, "structure": {"cell": {"a": 6.299}, "sites": [["Hf", "4a", 0, 0, 0], ["Ir", "4c", 0.25, 0.25, 0.25], ["Sb", "4b", 0.5, 0.5, 0.5]], "relaxed_in": "r²SCAN", "starting_structure": "a calculated one from the Open Quantum Materials Database"}, "ground_state": {"method": "r²SCAN", "program": "dft", "energy_above_hull_meV_per_atom": 0, "magnetic_order": "none"}, "notes_on_the_results": {"notes": ["The Born charges, as means over directions and each element's atoms, are 2.93 for Hf, −5.03 for Ir and 2.10 for Sb. A flat surface's strongest phonon polariton, at which the permittivity is −1, lies at 202 cm⁻¹."]}, "run_times": {"this_property": ["r²SCAN DFPT Γ-point phonons, permittivity and Born charges with their ground state (3 atoms, 7×7×7 k-mesh, further k-points of its own for the field's response): 20 s on 4 vCPUs (AMD EPYC)."]}}